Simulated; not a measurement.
{"formula": "Ti2NbV", "space_group": "F-43m", "property": "Bader charges", "method": {"name": "r²SCAN, with Bader's analysis of the density", "program": "our DFT code", "known_error": "In our tests on over 100 crystals, our DFT code's and VASP's mean charges of an element differed by 0.01 e in the median, and by about 0.3 e at most, in perchlorates, where our DFT code's match a calculation with all the electrons."}, "notes": ["Sites are numbered by element in the order of the structure's list, and are given only where an element's atoms differ by 0.05 e or more.", "A Bader charge is not an oxidation state: in a salt it's usually smaller, and in an alloy it also counts how the atoms share the space.", "Our own script averages the atoms' charges, and gives any maximum of the density on a bond between two like atoms of a non-metal or metalloid to those atoms.", "Electrons between the atoms, as in an electride, count as an atom's unless the density has a maximum there.", "The remaining notes are on the crystal's structure and ground state.", "r²SCAN can give a metal moments that are too large, or that the real one lacks, and can choose the wrong order."], "values": {"mean_charges_e": {"Ti": 0.65, "Nb": -0.89, "V": -0.42}, "charges_of_unlike_sites_e": {"Ti1": 0.72, "Ti2": 0.59}, "mean_basin_volumes_Å3": {"Ti": 13.6, "Nb": 23.4, "V": 17.7}}, "structure": {"cell": {"a": 6.488}, "sites": [["Ti", "4a", 0, 0, 0], ["Ti", "4c", 0.25, 0.25, 0.25], ["Nb", "4b", 0.5, 0.5, 0.5], ["V", "4d", 0.75, 0.75, 0.75]], "relaxed_in": "r²SCAN", "starting_structure": "a calculated one from the Open Quantum Materials Database"}, "ground_state": {"method": "r²SCAN", "program": "our DFT code", "energy_above_hull_meV_per_atom": 26, "magnetic_order": "ferrimagnetic"}, "run_times": {"this_property": ["Our DFT code, r²SCAN single point with Bader charges (4 atoms, 15×15×15 k-mesh, spin-polarised): 49 s on 4 vCPUs (AMD EPYC)."]}}